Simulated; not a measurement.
{"material": "amorphous Sc₀.₈Zr₀.₂O₀.₉₇N₀.₄₂ on 4H-SiC", "family": "amorphous insulators on GaN and silicon carbide", "design": {"channel": "4H-SiC", "host": "Sc", "guest": "Zr", "share": 0.2, "nitrogen": 0.3}, "what": "one cell of amorphous Sc₀.₈Zr₀.₂O₀.₉₇N₀.₄₂", "formula": "Sc36Zr9N18O45", "method": "Quenched from the melt with the learned potential PET-MAD, which also gave the vibrations, and relaxed with its cell in r²SCAN (our DFT code). The gap with vibrations is from one snapshot, so its difference from the gap at rest is noisy. A gap is at Γ. It passes over one filled level for every 20 anions, and up to as many empty ones that are spread over fewer than ten atoms. The optical permittivity is from r²SCAN in VASP.", "check_against_measurements": {"summary": "Barriers for holes were compared with 18 photoemission values from three groups, mostly of simple oxides on GaN. A change of insulator within one group's values was 0.63 eV off, against 1.03 eV for predicting no change, but among the metal oxides alone it was hardly better than predicting no change. Barriers for electrons failed the same check (1.6 eV off, no better than no change), and oxynitrides, the interface's own dipole and the other properties are unchecked.", "properties": {"barrier for holes": {"bar": "missed, with an error in a change of 0.63 eV, where 0.5 was allowed and predicting no change gives 1.03", "least_change_taken_as_resolved": "0.65 eV"}}, "failed": {"barrier for electrons": "an error in a change of 1.63 eV, against a bar of 0.50 and 1.60 for predicting no change"}}, "known_limit": "Against 12 measured cases on GaN and SiC, ten of this method's conduction edges were within about 0.8 eV, as often high as low. MgO's was about 3 eV too low, and that of an oxide of Al and Ti 1.5 eV too high. So a change in the barrier for electrons between insulators was no better than predicting none.", "caveats": ["By our own rule, a cell is partly crystallised if its cations' strongest Bragg peak is over half a perfect crystal's. Glassy ones have 0.15 to 0.4 of it, and some lie between.", "The hybrid's gaps of these glasses can miss those of real films by about 2 eV either way. Silica's is 9.9 eV against a measured 8.9 (Afanas'ev and Stesmans, 2000), and MgO's barriers on GaN are 2.3 eV for holes and 0.1 for electrons, against a measured 1.2 and 2.8 (Supardan and colleagues, 2019)."], "quench_ps": 13.8, "partly_crystallised": false, "gap_ev": {"r2scan": 3.086, "hse06": 3.974, "dielectric_dependent_pbe0": 4.264, "dielectric_dependent_pbe0_with_vibrations": 4.082}, "cations": {"Sc": {"anions_around": 5.778, "median_bond_angstrom": 2.143}, "Zr": {"anions_around": 6.0, "median_bond_angstrom": 2.136}}, "largest_force_left_ev_angstrom": 0.025, "structure_from_learned_potential": {"lattice_angstrom": [[11.141, 0.0, 0.0], [0.0, 11.141, 0.0], [0.0, 0.0, 11.141]], "sites_fractional": [["N", 0.6649, 0.3648, 0.7525], ["O", 0.8561, 0.4813, 0.2679], ["Sc", 0.9854, 0.8157, 0.9491], ["O", 0.9455, 0.1685, 0.9085], ["O", 0.7629, 0.6495, 0.4233], ["Zr", 0.1858, 0.6261, 0.6554], ["O", 0.1378, 0.2538, 0.7436], ["Zr", 0.709, 0.7129, 0.5972], ["N", 0.9765, 0.379, 0.4979], ["Sc", 0.7894, 0.2887, 0.8949], ["N", 0.13, 0.9318, 0.9214], ["Sc", 0.2664, 0.8762, 0.7964], ["N", 0.9738, 0.7439, 0.3057], ["Zr", 0.8371, 0.3843, 0.6345], ["O", 0.1912, 0.8284, 0.6292], ["Zr", 0.144, 0.6947, 0.241], ["O", 0.5648, 0.5866, 0.6922], ["Zr", 0.8107, 0.024, 0.7023], ["Sc", 0.6887, 0.4777, 0.3578], ["O", 0.2546, 0.0468, 0.7265], ["O", 0.2966, 0.7205, 0.3757], ["O", 0.7554, 0.6594, 0.1297], ["Sc", 0.0827, 0.3675, 0.8693], ["Sc", 0.7222, 0.7756, 0.9718], ["Sc", 0.4852, 0.0384, 0.1636], ["Sc", 0.7001, 0.5331, 0.8239], ["N", 0.9081, 0.4135, 0.8094], ["O", 0.8485, 0.2052, 0.6558], ["Sc", 0.087, 0.0873, 0.8169], ["N", 0.8052, 0.1935, 0.0983], ["Sc", 0.3133, 0.9029, 0.332], ["Sc", 0.9953, 0.2107, 0.0836], ["Sc", 0.5199, 0.0329, 0.8939], ["Sc", 0.5406, 0.4306, 0.5983], ["Sc", 0.3548, 0.2375, 0.9809], ["O", 0.1092, 0.5249, 0.3156], ["O", 0.7357, 0.4443, 0.9968], ["N", 0.2041, 0.1952, 0.4967], ["O", 0.1767, 0.1754, 0.9986], ["Sc", 0.7319, 0.0951, 0.4078], ["N", 0.5547, 0.6681, 0.974], ["N", 0.6611, 0.0558, 0.5849], ["Sc", 0.004, 0.8327, 0.6244], ["Sc", 0.4087, 0.6656, 0.5043], ["O", 0.3247, 0.7314, 0.9226], ["O", 0.0214, 0.6454, 0.572], ["O", 0.3738, 0.0227, 0.0069], ["Sc", 0.9097, 0.3054, 0.3345], ["Sc", 0.5117, 0.9489, 0.5941], ["O", 0.5484, 0.7823, 0.5357], ["Sc", 0.3994, 0.1968, 0.4091], ["O", 0.2382, 0.836, 0.1596], ["N", 0.0083, 0.0195, 0.6562], ["Sc", 0.9553, 0.5925, 0.779], ["O", 0.8223, 0.8493, 0.6088], ["O", 0.0697, 0.283, 0.2433], ["N", 0.4612, 0.9055, 0.7729], ["O", 0.3783, 0.9976, 0.4823], ["Sc", 0.6469, 0.2537, 0.1842], ["Sc", 0.217, 0.5881, 0.9682], ["O", 0.5746, 0.418, 0.219], ["Zr", 0.2024, 0.999, 0.0691], ["O", 0.5199, 0.6403, 0.2179], ["N", 0.9307, 0.1264, 0.398], ["Zr", 0.7869, 0.036, 0.9986], ["O", 0.8566, 0.6512, 0.922], ["Sc", 0.4156, 0.4988, 0.2788], ["Sc", 0.9516, 0.5817, 0.4079], ["N", 0.6948, 0.1108, 0.8446], ["O", 0.8548, 0.9228, 0.8603], ["O", 0.46, 0.8724, 0.2188], ["O", 0.6225, 0.9512, 0.028], ["O", 0.3135, 0.077, 0.2451], ["Sc", 0.2001, 0.9976, 0.5533], ["O", 0.7325, 0.2807, 0.3444], ["Sc", 0.9669, 0.9588, 0.3109], ["Sc", 0.6203, 0.5497, 0.0954], ["O", 0.0631, 0.6592, 0.0607], ["Sc", 0.0081, 0.1845, 0.5577], ["N", 0.1378, 0.953, 0.3866], ["Sc", 0.7932, 0.767, 0.2725], ["O", 0.6756, 0.7557, 0.7878], ["O", 0.8066, 0.5772, 0.6731], ["N", 0.3068, 0.3477, 0.3052], ["O", 0.0342, 0.7558, 0.7832], ["Sc", 0.5935, 0.2028, 0.7053], ["O", 0.6985, 0.4239, 0.5215], ["O", 0.3549, 0.6872, 0.6824], ["Sc", 0.1853, 0.4109, 0.1699], ["O", 0.266, 0.5142, 0.5399], ["O", 0.5624, 0.128, 0.3033], ["O", 0.4328, 0.1942, 0.8208], ["N", 0.1386, 0.5334, 0.8041], ["Zr", 0.4907, 0.7234, 0.8047], ["O", 0.8546, 0.8728, 0.08], ["N", 0.2912, 0.5857, 0.1478], ["Sc", 0.1513, 0.1355, 0.3203], ["O", 0.5113, 0.202, 0.0682], ["O", 0.0507, 0.0497, 0.1684], ["Sc", 0.1777, 0.3902, 0.4416], ["O", 0.5034, 0.5274, 0.4402], ["O", 0.0199, 0.4003, 0.0481], ["N", 0.4575, 0.2631, 0.5751], ["Sc", 0.8979, 0.5394, 0.0763], ["O", 0.779, 0.935, 0.3301], ["Zr", 0.4117, 0.7327, 0.1082], ["Sc", 0.3037, 0.2155, 0.6765], ["O", 0.2627, 0.3989, 0.9895]]}, "structure_after_r2scan": {"lattice_angstrom": [[11.082, 0.085, 0.003], [0.085, 11.28, 0.004], [0.003, 0.004, 11.041]], "sites_fractional": [["N", 0.6629, 0.3659, 0.7542], ["O", 0.856, 0.481, 0.2672], ["Sc", 0.9884, 0.8122, 0.9515], ["O", 0.9389, 0.1572, 0.9094], ["O", 0.7634, 0.652, 0.4196], ["Zr", 0.1856, 0.6263, 0.6542], ["O", 0.1341, 0.2505, 0.7424], ["Zr", 0.7115, 0.7133, 0.5962], ["N", 0.978, 0.3787, 0.4994], ["Sc", 0.788, 0.2897, 0.8971], ["N", 0.1294, 0.931, 0.9225], ["Sc", 0.265, 0.874, 0.7959], ["N", 0.9755, 0.7445, 0.3063], ["Zr", 0.838, 0.3835, 0.6355], ["O", 0.189, 0.8305, 0.6272], ["Zr", 0.1464, 0.6932, 0.2411], ["O", 0.5631, 0.5861, 0.6913], ["Zr", 0.8099, 0.026, 0.7043], ["Sc", 0.6874, 0.4834, 0.3578], ["O", 0.2548, 0.0452, 0.7275], ["O", 0.2958, 0.7228, 0.3753], ["O", 0.7575, 0.6606, 0.1306], ["Sc", 0.0882, 0.3689, 0.8694], ["Sc", 0.724, 0.7773, 0.9704], ["Sc", 0.4866, 0.0374, 0.164], ["Sc", 0.6995, 0.5345, 0.8249], ["N", 0.9102, 0.4129, 0.8107], ["O", 0.8458, 0.2059, 0.6551], ["Sc", 0.0869, 0.0865, 0.8197], ["N", 0.8025, 0.1954, 0.0978], ["Sc", 0.3132, 0.9027, 0.3315], ["Sc", 0.994, 0.2109, 0.0827], ["Sc", 0.52, 0.0315, 0.892], ["Sc", 0.54, 0.4316, 0.5988], ["Sc", 0.3534, 0.2331, 0.9809], ["O", 0.1092, 0.5249, 0.3153], ["O", 0.7381, 0.4472, 0.9967], ["N", 0.2049, 0.1934, 0.4975], ["O", 0.1726, 0.1735, 0.9958], ["Sc", 0.7326, 0.0984, 0.4085], ["N", 0.5568, 0.6688, 0.974], ["N", 0.6606, 0.056, 0.5862], ["Sc", 0.003, 0.8329, 0.6308], ["Sc", 0.4101, 0.6663, 0.5036], ["O", 0.3252, 0.7311, 0.9233], ["O", 0.0187, 0.6478, 0.573], ["O", 0.3731, 0.0259, 0.0057], ["Sc", 0.9084, 0.3072, 0.3358], ["Sc", 0.5128, 0.9477, 0.5916], ["O", 0.5489, 0.7817, 0.5356], ["Sc", 0.3994, 0.1974, 0.4088], ["O", 0.2361, 0.8353, 0.1593], ["N", 0.0073, 0.019, 0.6571], ["Sc", 0.9556, 0.5908, 0.7767], ["O", 0.8211, 0.8489, 0.6105], ["O", 0.0687, 0.2836, 0.2435], ["N", 0.4629, 0.9046, 0.7717], ["O", 0.3777, 0.9957, 0.4816], ["Sc", 0.6433, 0.2545, 0.186], ["Sc", 0.2196, 0.5884, 0.9671], ["O", 0.5751, 0.4197, 0.2171], ["Zr", 0.203, 0.9989, 0.0709], ["O", 0.5195, 0.6392, 0.2208], ["N", 0.9338, 0.1296, 0.3988], ["Zr", 0.7892, 0.0366, 0.0], ["O", 0.8577, 0.6507, 0.9209], ["Sc", 0.4157, 0.4962, 0.2777], ["Sc", 0.9503, 0.5847, 0.4062], ["N", 0.6943, 0.1125, 0.8466], ["O", 0.8516, 0.9171, 0.8615], ["O", 0.4605, 0.8721, 0.2156], ["O", 0.6235, 0.9531, 0.0277], ["O", 0.3121, 0.0752, 0.243], ["Sc", 0.1988, 0.9961, 0.5538], ["O", 0.731, 0.2803, 0.3455], ["Sc", 0.9681, 0.963, 0.3121], ["Sc", 0.6234, 0.5528, 0.0972], ["O", 0.0647, 0.6569, 0.0595], ["Sc", 0.0098, 0.1865, 0.5614], ["N", 0.1391, 0.9563, 0.3848], ["Sc", 0.7962, 0.7743, 0.2683], ["O", 0.677, 0.7511, 0.7863], ["O", 0.806, 0.5749, 0.6718], ["N", 0.3067, 0.3462, 0.3043], ["O", 0.0425, 0.7494, 0.7873], ["Sc", 0.5927, 0.2047, 0.7057], ["O", 0.6994, 0.4267, 0.5206], ["O", 0.3527, 0.6903, 0.682], ["Sc", 0.1834, 0.41, 0.1691], ["O", 0.2673, 0.5164, 0.5366], ["O", 0.5617, 0.1277, 0.3047], ["O", 0.4328, 0.1917, 0.8197], ["N", 0.142, 0.5298, 0.8018], ["Zr", 0.4916, 0.7241, 0.8024], ["O", 0.8553, 0.871, 0.0841], ["N", 0.293, 0.5837, 0.1465], ["Sc", 0.1498, 0.1369, 0.3201], ["O", 0.5077, 0.2013, 0.0707], ["O", 0.0488, 0.0523, 0.1676], ["Sc", 0.1774, 0.3916, 0.4422], ["O", 0.5035, 0.5274, 0.4388], ["O", 0.0186, 0.3977, 0.0479], ["N", 0.4562, 0.2655, 0.5739], ["Sc", 0.8983, 0.5384, 0.0753], ["O", 0.7807, 0.9405, 0.331], ["Zr", 0.4127, 0.7315, 0.109], ["Sc", 0.301, 0.2122, 0.6759], ["O", 0.2607, 0.3955, 0.9888]]}, "run_times": ["r²SCAN and HSE06 on the channel's crystal in our DFT code (8 atoms): 8 s on 16 vCPUs (Intel Xeon).", "melt, quench and vibrations of the glass with PET-MAD, 6 runs (108 atoms): 1,032 to 2,112 s each on 4 vCPUs (AMD EPYC, Intel Xeon).", "r²SCAN relaxation of the glass in our DFT code, 6 runs (108 atoms): 153 to 685 s each on 16 vCPUs (Intel Xeon).", "levels of the glass in our DFT code, once with HSE06 and twice with dielectric-dependent PBE0, 6 runs (108 atoms): 438 to 894 s each on 16 vCPUs (Intel Xeon).", "melt and quench of the insulator on the channel with PET-MAD, 10 runs (286 atoms): 1,206 to 2,056 s each on 16 vCPUs (AMD EPYC, Intel Xeon).", "r²SCAN relaxation of the stack in our DFT code, 10 runs (382 atoms): 222 to 568 s each on 16 vCPUs (Intel Xeon)."]}